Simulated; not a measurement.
{"formula": "Ir2PtZn6", "space_group": "P6/mmm", "property": "Bader charges", "method": {"name": "r²SCAN, with Bader's analysis of the density", "program": "our DFT code", "known_error": "In our tests on over 100 crystals, our DFT code's and VASP's mean charges of an element differed by 0.01 e in the median, and by about 0.3 e at most, in perchlorates, where our DFT code's match a calculation with all the electrons."}, "notes": ["A Bader charge is not an oxidation state: in a salt it's usually smaller, and in an alloy it also counts how the atoms share the space.", "Our own script averages the atoms' charges, and gives any maximum of the density on a bond between two like atoms of a non-metal or metalloid to those atoms.", "Electrons between the atoms, as in an electride, count as an atom's unless the density has a maximum there.", "The values leave out spin–orbit coupling."], "structure": {"cell": {"a": 7.184, "c": 2.755}, "sites": [["Ir", "2c", "1/3", "2/3", 0], ["Pt", "1a", 0, 0, 0], ["Zn", "6k", 0.3355, 0, 0.5]], "relaxed_in": "r²SCAN", "starting_structure": "a calculated one from the Alexandria database"}, "values": {"mean_charges_e": {"Ir": -0.84, "Pt": -0.83, "Zn": 0.42}, "mean_basin_volumes_Å3": {"Ir": 19.1, "Pt": 19.2, "Zn": 11.0}}, "ground_state": {"method": "r²SCAN", "program": "our DFT code", "energy_above_hull_meV_per_atom": 83, "magnetic_order": "none"}, "run_times": {"this_property": ["Our DFT code, r²SCAN single point with Bader charges (9 atoms, 882 k-points): 30 s on 4 vCPUs (Intel Xeon)."]}}